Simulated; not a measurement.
{"formula": "Y2Ga5", "space_group": "C2/m", "property": "relaxed structure and formation energy", "method": {"name": "r²SCAN", "program": "dft", "known_error": "On alloys and other crystals with few anions or none in our tests, it missed measured formation enthalpies by 0.05 eV per atom and volumes by 1.5% on average. Its competing phases and elements may have used any of our builds. Put on one zero, their energies agreed within 0.13 meV per atom in nine of ten, but about one magnetic run in fifty ended in another state."}, "notes": ["A learned potential took the relaxation's first steps, and DFT finished it. No distortion of lower symmetry was looked for, except any that an order of spins or orbitals brings, so the crystal may be unstable against one.", "The hull is built from a list of measured and predicted phases of these elements, in the same method. Most of those were relaxed by a learned potential and then loosely by DFT, which in a few left the potential's cell as it was.", "In our tests the cohesive energies of 22 transition metals missed by 0.4 eV per atom on average, and a compound carries its elements' errors in proportion.", "The states at the Fermi level are averaged over about 0.1 eV.", "A label such as Y1 counts that element's sites, in the structure's order.", "The formation energy is relative to hcp Y (ferromagnetic in r²SCAN, unlike the real metal; the moments lower that metal by about 40 meV per Y atom) and α-Ga.", "Our list of phases has no other structure of this formula, so none was compared."], "values": {"formation_energy_eV_per_atom": -0.669, "energy_above_hull_meV_per_atom": 0, "cohesive_energy_eV_per_atom": 3.87, "band_gap_eV": 0.0, "states_at_fermi_level_per_eV_per_atom": 0.24, "unenhanced_sommerfeld_coefficient_mJ_per_K2_per_mol_of_atoms": 0.57, "density_g_per_cm3": 6.22, "volume_Å3_per_atom": 20.08, "magnetic_order": "none", "dimensions_of_bonding": 3, "is_polar": false, "nearest_neighbours_Å": {"Ga–Ga": 2.4, "Y–Ga": 3.01}, "neighbours": {"Y1": "13 Ga at 3.14 to 3.38 Å", "Y2": "12 Ga at 3.01 to 3.50 Å", "Ga1 and Ga3": "5 Ga at 2.42 to 2.71 Å and 4 Y at 3.15 to 3.50 Å", "Ga2": "4 Ga (1 at 2.42, 2 at 2.52 and 1 at 2.59 Å) and 5 Y (2 at 3.01, 1 at 3.10 and 2 at 3.38 Å)", "Ga4 and Ga5": "3 Ga at 2.40 to 2.42 Å and 6 Y at 3.14 to 3.19 Å"}, "lowest_mixture_of_other_formulas": [{"formula": "Y3Ga8", "space_group": "C2/m", "share_of_atoms": 0.786, "formation_energy_eV_per_atom": -0.64, "structure_is_by_analogy": true}, {"formula": "YGa2", "space_group": "P6/mmm", "share_of_atoms": 0.214, "formation_energy_eV_per_atom": -0.773, "structure_is_from": "the Materials Project"}], "energy_above_that_mixture_meV_per_atom": -1}, "structure": {"cell": {"a": 19.325, "b": 4.106, "c": 7.172, "beta": 98.94}, "sites": [["Y", "4i", 0.0525, 0, 0.2721], ["Y", "4i", 0.1657, 0, 0.8152], ["Ga", "4i", 0.2186, 0, 0.3052], ["Ga", "4i", 0.328, 0, 0.8749], ["Ga", "4i", 0.3354, 0, 0.5175], ["Ga", "4i", 0.4444, 0, 0.0582], ["Ga", "4i", 0.4453, 0, 0.3952]], "relaxed_in": "r²SCAN", "before_relaxation": {"source": "a guess, made by putting other elements into another crystal's structure, and relaxing or resizing it with learned potentials", "space_group": "C2/m", "cell": {"a": 19.261, "b": 4.127, "c": 7.151, "beta": 98.79}, "sites": [["Y", "4i", 0.054, 0, 0.2731], ["Y", "4i", 0.1656, 0, 0.8168], ["Ga", "4i", 0.2195, 0, 0.3031], ["Ga", "4i", 0.3269, 0, 0.8743], ["Ga", "4i", 0.3356, 0, 0.5156], ["Ga", "4i", 0.4442, 0, 0.0576], ["Ga", "4i", 0.4459, 0, 0.3941]]}}, "notes_on_the_results": {"notes": ["The relaxed crystal is itself among the listed phases, one built by analogy with a form of Y₂Zn₂Ga₃.", "No moments survive from a start with parallel spins.", "Its electrons could fill whole bands, but these overlap the next by at least 1.30 eV."]}, "run_times": {"relaxation_and_ground_state": ["The learned potential PET-MAD, first guess at the structure, which DFT may not use (14 atoms): 8 s on 4 vCPUs (AMD EPYC).", "r²SCAN single point, 2 runs (14 atoms): 14 s (135 k-points, light settings) and 23 s (36 k-points, spin-polarised) on 4 vCPUs (AMD EPYC).", "r²SCAN single point, 2 runs (14 atoms): 12 s (135 k-points, spin-polarised, light settings) and 13 s (360 k-points) on 16 vCPUs (AMD EPYC).", "r²SCAN relaxation (14 atoms, 144 k-points, 6 steps): 16 s on 16 vCPUs (AMD EPYC).", "r²SCAN single point with band energies (14 atoms, 160 k-points, bands at 233 k-points): 20 s on 16 vCPUs (AMD EPYC).", "Together these used 19 vCPU-minutes."]}}